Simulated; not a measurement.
{"formula": "MgHgSe2", "space_group": "Cm", "property": "effective masses", "method": {"name": "r²SCAN+rVV10 without spin–orbit coupling or phonons, as the bare bands' conductivity masses, averaged over each edge's carriers at 300 K", "program": "The DFT code and BoltzTraP2 26.3.1", "known_error": "In our tests against HSE06 with spin–orbit coupling, r²SCAN's mean masses were 8% off for the electrons of 12 semiconductors and 13% off for the holes of nine, which were mostly too light."}, "notes": ["A carrier's mass is the harmonic mean over directions.", "The distance to the next band is the least at one k-point, among the states within 0.1 eV of the edge.", "Spin–orbit coupling on its heavy atoms can change the masses markedly.", "Coordinates of k are in the reciprocal axes of the conventional cell.", "The remaining notes are on the crystal's structure and ground state.", "Without spin–orbit coupling, a narrow gap in r²SCAN+rVV10 of a compound of Sb, Te, Hg or Tl can be too wide as well as too narrow."], "caution": "The crystal's structure or ground state is in some doubt; see the notes after the results.", "structure": {"cell": {"a": 7.422, "b": 3.966, "c": 7.361, "beta": 113.04}, "sites": [["Mg", "2a", 0, 0, 0], ["Hg", "2a", -0.0147, 0, 0.4928], ["Se", "2a", 0.2511, 0, 0.8348], ["Se", "2a", 0.625, 0, 0.2738]], "relaxed_in": "r²SCAN+rVV10", "starting_structure": "a calculated one from the Alexandria database"}, "values": {"electron_mass_mₑ": 0.12, "electron_masses_by_direction_mₑ": {"along [101]": 0.069, "along [10−1]": 0.18, "along b": 0.23}, "electron_density_of_states_mass_mₑ": 0.14, "effective_density_of_conduction_states_at_300_K_per_cm3": 1.3e+18, "conduction_bottom_at": "Γ", "distance_to_the_next_conduction_band_eV": 2.93, "hole_mass_mₑ": 0.9, "hole_masses_by_direction_mₑ": {"at 2° from the normal to the ab plane": 0.45, "along b": 1.4, "at 2° from a": 2.3}, "hole_density_of_states_mass_mₑ": 3.2, "effective_density_of_valence_states_at_300_K_per_cm3": 1.4e+20, "valence_top_at": "near k = (0.22, 0.08, −0.08)", "distance_to_the_next_valence_band_eV": 0.02}, "ground_state": {"method": "r²SCAN+rVV10", "program": "dft", "energy_above_hull_meV_per_atom": 58, "magnetic_order": "none"}, "notes_on_the_results": {"notes": ["The remaining notes are on the crystal's structure and ground state.", "Another structure of this formula, one from Alexandria in space group Pmn2_1, lies 24 meV per atom below the crystal."]}, "run_times": {"this_property": ["r²SCAN+rVV10 single point with band energies, 6 runs (4 atoms, 98 k-points): from 7 s (bands at 1 k-point) to 26 s (bands at 320 k-points) on 4 vCPUs (AMD EPYC), summing to 98 s.", "BoltzTraP2, band interpolation and Boltzmann transport (4 atoms, 5 bands, 651 irreducible k-points): 12 s on 4 vCPUs (AMD EPYC).", "Together these used 7.3 vCPU-minutes."]}}